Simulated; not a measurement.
{"formula": "CaNbVIr2", "space_group": "I-4m2", "property": "Mössbauer parameters", "of": {"nucleus": "193Ir"}, "method": {"name": "r²SCAN", "program": "dft", "known_error": "These runs use the DFT code's usual PAW data, as the ground state did."}, "notes": ["The hyperfine field rests on the calculated magnetic order, leaves out its orbital and dipolar parts, which can be as large, and isn't given as a value. It has hardly been tested at this nucleus, and may be several times off.", "Spin–orbit coupling is left out, which can move the gradients at and beside Ir. In our tests it moved some heavy elements' by next to nothing, and Bi's in Bi₂Se₃ by over half.", "The gradients are those of the magnetic state, whose order, uneven filling of the orbitals or slight distortion can give a site a gradient or an asymmetry that the structure's symmetry forbids."], "caution": "The crystal's structure or ground state is in some doubt; see the notes after the results.", "structure": {"cell": {"a": 4.341, "c": 10.304}, "sites": [["Ca", "2a", 0, 0, 0], ["Nb", "2c", 0, 0.5, 0.25], ["V", "2d", 0, 0.5, 0.75], ["Ir", "4e", 0, 0, 0.3743]], "relaxed_in": "r²SCAN", "starting_structure": "a calculated one from the Alexandria database"}, "values": {"sites": {"Ir": {"isomer_shift_mm_per_s": 2.94, "quadrupole_splitting_mm_per_s": -4.11, "Vzz_1e21_V_per_m2": -26.6, "asymmetry": 0.08, "Vzz_axis": "along c (towards a neighbouring Ir)", "contact_hyperfine_field_T": null}}}, "ground_state": {"method": "r²SCAN", "program": "dft", "energy_above_hull_meV_per_atom": 67, "magnetic_order": "ferromagnetic", "kind_of_order_is_decided_in_this_method": false}, "notes_on_the_results": {"notes": ["The parameters are for atoms at rest. Velocities are for the γ ray of 73 keV. The splitting has the sign of eQVzz, for the ground level's tabulated quadrupole moment Q of +751 mb (Stone, IAEA, INDC(NDS)-0833, 2021).", "At Ir the calculation gives a contact hyperfine field of −17.5 T, counted as positive along the crystal's net spin moment.", "By Löwdin's projections in the DFT code, Ir's d orbitals hold 7.92 electrons, and dxy + dx²−y² − (dxz + dyz)/2 − dz² is −0.02, with z along the axis of Vzz. These counts move charge from anions to cations, so they compare only between sites with like neighbours, and to about 0.03 electron. A positive imbalance makes Vzz more positive, but uneven p orbitals, which aren't counted, often outweigh it.", "The isomer shift is against Ir metal, from the density at the nucleus by a straight line that is fitted to the measured shifts of 7 sites. So few sites make the known error itself unsure, and five of them are complex ions, which we calculated in salts of our own choice.", "The remaining notes are on the crystal's structure and ground state.", "The magnetic order is undecided, since the lowest states are too close to rank with confidence. DFT often gives a metal weak moments that the real one lacks, so this one's may not be real."]}, "run_times": {"this_property": ["r²SCAN single point with electric field gradients (5 atoms, 4,000 k-points, spin-polarised): 11 min on 4 vCPUs (Intel Xeon).", "r²SCAN single point with electric field gradients on a coarser k-mesh as a check (5 atoms, 2,025 k-points, spin-polarised): 99 s on 4 vCPUs (Intel Xeon).", "r²SCAN single point (5 atoms, 864 k-points, spin-polarised): 2.0 min on 4 vCPUs (Intel Xeon).", "Together these used 60 vCPU-minutes."]}}